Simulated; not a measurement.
{"formula": "Sc6O", "space_group": "Pnma", "property": "magnetic ground state among collinear orders", "method": {"name": "r²SCAN", "program": "dft", "known_error": "On metals with no moment on V to Ni or in an f shell in our tests, it told rightly whether a magnet has a net moment or is an antiferromagnet in 4 of 7, gave moments to 7 of 18 that have no magnetic order, and made weak magnets' moments several times too large. Its competing phases and elements may have used any of our builds. Put on one zero, their energies agreed within 0.13 meV per atom in nine of ten, but about one magnetic run in fifty ended in another state."}, "notes": ["The moments are spins alone, and a site's is that within a sphere whose radius is about 0.4 of its atom's shortest bond.", "A label such as Sc2 counts that element's sites, in the structure's order.", "r²SCAN can give a metal moments that are too large, or that the real one lacks, and can choose the wrong order."], "caution": "Some of these results are doubtful; see the notes after them.", "structure": {"cell": {"a": 10.637, "b": 9.732, "c": 5.658}, "sites": [["Sc", "4c", 0.0092, 0.25, 0.2241], ["Sc", "4c", 0.2615, 0.25, 0.9127], ["Sc", "8d", 0.0023, 0.0905, 0.741], ["Sc", "8d", 0.2391, 0.5865, 0.9261], ["O", "4c", 0.3794, 0.25, 0.5903]], "relaxed_in": "r²SCAN", "starting_structure": "a calculated one from the Alexandria database"}, "values": {"magnetic_order": "antiferromagnetic", "kind_of_order_is_decided_in_this_method": true, "net_moment_μB_per_formula_unit": 0.0, "site_moments_μB": {"Sc2": [0.24, -0.24], "Sc4": [0.25, -0.25]}, "list_of_orders": [{"order": "the ground state's order (spins opposed in all of the Sc4–Sc4 pairs at 5.40 Å, all of the Sc2–Sc4 pairs at 5.63 Å, 1/3 of the Sc2–Sc2 pairs at 5.64 Å and none at 5.67 Å)", "energy_meV_per_magnetic_atom": -10.7}, {"order": "spins opposed in half of the Sc4–Sc4 pairs at 5.40 Å, half of the Sc2–Sc4 pairs at 5.63 Å, 1/6 of the Sc2–Sc2 pairs at 5.64 Å and none at 5.67 Å", "energy_meV_per_magnetic_atom": -5.7}, {"order": "parallel spins", "energy_meV_per_magnetic_atom": 0}]}, "ground_state": {"method": "r²SCAN", "program": "dft", "energy_above_hull_meV_per_atom": 32}, "notes_on_the_results": {"notes": ["By their coarse meshes of k-points, the list's energies can be several meV off.", "Spins are parallel out to 3.31 Å, and opposed in all of the Sc4–Sc4 pairs at 5.42 Å and in all of the Sc2–Sc4 pairs at 5.63 Å. The spins form alternating (100) layers, 5.3 Å apart.", "This is the lowest state found from 56 collinear starts. The list's distances and energies, per magnetic atom, are from rougher runs with fewer k-points, on the structure relaxed from parallel spins. With the two compared states relaxed and with the full k-points, this state lies 11.4 meV per magnetic atom below parallel spins. The list leaves out further states, from +2.6 up. The atoms that count as magnetic here are half of the Sc."]}}